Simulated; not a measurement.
{"formula": "BaCu2S2", "space_group": "Pnma", "property": "lattice thermal conductivity", "of": {"temperature_K": 300}, "method": {"name": "the phonons' Boltzmann equation with three-phonon, four-phonon and isotope scattering, and wave-like tunnelling between branches, on forces from r²SCAN", "program": "The DFT code, phono3py 4.13 and FourPhonon 1.3, with our own scripts for the force constants", "known_error": "In our tests near 300 K, some in PBEsol, crystals that were too anharmonic for this method or had imaginary modes came out at 0.3 to 4 times the measured value."}, "notes": ["An element's sites are numbered in the order in which the structure lists them.", "Wavevectors q are in the reciprocal axes of the conventional cell.", "The remaining notes are on the crystal's structure and ground state.", "A real form can lie above another if it is made at high pressure or temperature. DFT can also misrank two forms, as r²SCAN puts rutile above anatase, and hcp Co above bcc.", "r²SCAN puts Cu's and Ag's filled d levels too high, so such a compound's gap is typically 0.6 to 1.1 eV too narrow, and can close."], "caution": "Some of these results are doubtful; see the notes after them.", "values": {"conductivity_W_per_m_K": null}, "structure": {"cell": {"a": 9.238, "b": 4.026, "c": 10.356}, "sites": [["Ba", "4c", 0.2394, 0.25, 0.1759], ["Cu", "4c", 0.0567, 0.25, 0.8858], ["Cu", "4c", 0.0828, 0.25, 0.4561], ["S", "4c", 0.3433, 0.25, 0.4586], ["S", "4c", 0.4814, 0.25, 0.8332]], "relaxed_in": "r²SCAN", "starting_structure": "a measured one from the Crystallography Open Database"}, "ground_state": {"method": "r²SCAN", "program": "dft", "energy_above_hull_meV_per_atom": 9, "magnetic_order": "none"}, "notes_on_the_results": {"notes": ["The conductivity isn't settled, since at 300 K the calculated widths of its phonons are on average 8.6% of their frequencies, and we trust this perturbation theory only up to 8%. The fitted force constants give no imaginary phonon.", "The solution itself came to 0.72 W/(m K), as a mean over directions. That and the figures below may be far off, and count as no values. In our tests, crystals that were too anharmonic mostly came out at 0.4 to 0.9 times their measured conductivities, but CuI at 4 times. The force constants were fitted to the forces in 70 randomly displaced supercells, with Born charges found by perturbation theory with r²SCAN.", "By direction, the solution came to 0.63 W/(m K) along a, 0.90 along b and 0.62 along c.", "The heat capacity is 2.04 MJ/(m³ K). In displacements as large as classical thermal motion's, the cubic forces are 24% of the harmonic ones. The strongest bonds set that figure, which says little of a loosely held atom. Over all the modes, most of which carry little heat, the phonons' widths are on average 8.6% of their frequencies. Four-phonon collisions make 19% of the scattering of those that carry the heat.", "Half of the heat is carried by phonons below 38 cm⁻¹, and nine tenths below 122, in a spectrum that reaches 299 and whose widest gap runs from 140 to 158. Half is carried by free paths of over 8.1 nm, in modes that hold 0.46% of the heat capacity. Half is carried by phonons that are faster than 2.0 km/s, and half by those that live longer than 3.3 ps. These medians follow whichever modes still carry the heat, so more scattering can raise them.", "By frequency, in steps of 25 cm⁻¹ from zero, the shares of the heat are 26, 39, 13, 7, 6, 1, 0, 2, 2 and 2%, with 3% above 250. By branch, counted from the lowest at each wavevector, the first 6 carry 23, 26, 19, 2, 3 and 2%, and the other 54 together 26%.", "These are the 8 modes with the largest shares of the heat on this mesh of 325 wavevectors, each with its number of equivalent wavevectors, its frequency, speed and lifetime, and their joint share: branch 3 at q = (1/5, 0, 0), ×2, 29 cm⁻¹, 3.7 km/s, 12 ps, 4.6%; branch 3 at q = (0, 1/13, 0), ×2, 30 cm⁻¹, 4.4 km/s, 9.2 ps, 4.4%; branch 1 at q = (0, 1/13, 0), ×2, 16 cm⁻¹, 2.5 km/s, 28 ps, 4.3%; branch 2 at q = (1/5, 0, 0), ×2, 20 cm⁻¹, 2.7 km/s, 17 ps, 3.6%; branch 2 at q = (0, 1/13, 0), ×2, 18 cm⁻¹, 2.7 km/s, 19 ps, 3.4%; branch 2 at q = (0, 0, 1/5), ×2, 16 cm⁻¹, 2.4 km/s, 22 ps, 3.1%; branch 2 at q = (1/5, 0, 1/5), ×4, 25 cm⁻¹, 2.4 km/s, 8.7 ps, 2.4%; branch 1 at q = (1/5, 1/13, 0), ×4, 21 cm⁻¹, 2.0 km/s, 12 ps, 2.3%. The modes nearest Γ also stand for the longer waves that the mesh misses, so their shares, and those of the lowest frequencies, depend on the mesh. The four-phonon rates are sampled at random, so the lifetime and share of a mode that is scattered mostly that way can be far off.", "It would be 21% higher without four-phonon scattering, the same with one isotope of each element, and 1% lower by relaxation times, which treat every collision as resisting the flow. Tunnelling between modes gives 35% of it, or 0.25 W/(m K), which is left out of the shares of the heat above. Our own correction for the longest sound waves, which phono3py's mesh samples poorly, gives 12% of the conductivity. In grains of 100 nm, whose walls scatter every phonon, it is 0.65 W/(m K), or 90% as much. Of the heat in those grains, tunnelling aside, half is carried below 41 cm⁻¹ and nine tenths below 173, and the lowest three branches carry 62%. With the bulk crystal's tunnelling, the conductivity within such a grain is 0.56 W/(m K) along a, 0.80 along b and 0.58 along c. Tunnelling isn't calculated again for the mean values without four-phonon scattering, with one isotope of each element and in grains, but is held at 0.25 W/(m K).", "By the fitted force constants, the lowest optical mode at Γ is 47 cm⁻¹, with 48% of its kinetic energy on Ba and 47% on Cu (44% on Cu1); and the lowest mode of the waves that double the cell, at q = (0, 0, 1/2), is 33 cm⁻¹, moving the atoms mostly along a, with 46% of its kinetic energy on Ba, 42% on Cu (26% on Cu1 and 16% on Cu2) and 12% on S. Under 40 cm⁻¹ the fit can be off by tens of cm⁻¹, and can hide a weak instability.", "At 300 K its phonons are strongly damped. Heat then also shifts their frequencies, which is left out, and can change the value by a third or more.", "A separate calculation of its harmonic spectrum, by frozen waves, found no imaginary mode at its own wavevectors.", "The remaining notes are on the crystal's structure and ground state.", "The crystal lies 9 meV per atom above another structure of this formula, one from our own calculations in space group P2_1/c."]}, "run_times": {"this_property": ["Drawing of randomly displaced supercells: 1 s on 4 vCPUs (AMD EPYC).", "r²SCAN single point, 74 runs: from 15 s (80 atoms, 4 k-points) to 84 s (100 atoms, 18 k-points) on 16 vCPUs (AMD EPYC), summing to 38 min.", "r²SCAN DFPT permittivity and Born charges with their ground state (20 atoms, 72 k-points, 200-point k-mesh for the density and further k-points of its own for the field's response): 7 s on one H100 GPU.", "phono3py and FourPhonon, phonon Boltzmann transport with three-phonon scattering and randomly sampled four-phonon processes, after a fit of force constants to given forces (20 atoms, 325 three-phonon q-points): 2.8 min on 16 vCPUs (AMD EPYC).", "Together these used 11 vCPU-hours and 7 s of an H100."]}}